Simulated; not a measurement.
{"formula": "KLuW2O8", "space_group": "C2/c", "property": "spin–orbit splittings at the band edges", "method": {"name": "r²SCAN with spin–orbit coupling", "program": "dft", "known_error": "In our tests on 11 semiconductors with no atom heavier than tellurium, r²SCAN's split-off energies were typically 5% under the measured ones (in Carrier and Wei, arXiv:cond-mat/0403409), while its gaps are usually too narrow, and its spin splittings have had only one test against measurement (Sakano et al., arXiv:1205.3005)."}, "notes": ["The bands, and so the gap, were made self-consistent with spin–orbit coupling, with no atom moved.", "The crystal has an inversion, which with time reversal keeps every level twofold, so no band's spins are split.", "r²SCAN puts lutetium's filled 4f level too high, so it may form the valence top here or mix into it, where a real crystal's doesn't.", "Coordinates of k are in the reciprocal axes of the conventional cell.", "The remaining notes are on the crystal's structure and ground state.", "In a wide-gap oxide of Ti, V, Nb, Ta, Mo or W, the gap in r²SCAN is typically 0 to 15% below the measured edge of absorption, by our tests."], "caution": "The crystal's structure or ground state is in some doubt; see the notes after the results.", "structure": {"cell": {"a": 10.631, "b": 10.242, "c": 7.49, "beta": 130.85}, "sites": [["K", "4e", 0, 0.201, 0.25], ["Lu", "4e", 0, 0.773, 0.25], ["W", "8f", 0.1978, 0.4994, 0.2353], ["O", "8f", 0.0219, 0.3903, 0.967], ["O", "8f", 0.1258, 0.0849, 0.6893], ["O", "8f", 0.1919, 0.4238, 0.4447], ["O", "8f", 0.2202, 0.1573, 0.1209]], "relaxed_in": "r²SCAN", "starting_structure": "a measured one from the Crystallography Open Database"}, "values": {"r²SCAN_gap_without_the_coupling_eV": 4.0, "r²SCAN_gap_with_the_coupling_eV": 3.94, "valence_top_at": "near k = (0.23, 0.27, −0.19)", "conduction_bottom_at": "near k = (0, 0.42, 0)", "valence_spin_splitting_meV": 0, "valence_spin_splitting_coefficient_α_eV_Å": 0, "conduction_spin_splitting_meV": 0, "conduction_spin_splitting_coefficient_α_eV_Å": 0}, "ground_state": {"method": "r²SCAN", "program": "dft", "energy_above_hull_meV_per_atom": 0, "magnetic_order": "none"}, "notes_on_the_results": {"notes": ["Without the coupling, neither edge is a threefold level that lies clear of the other bands, so no split-off energy is given.", "The remaining notes are on the crystal's structure and ground state.", "Learned potentials relaxed some other structures of this formula and put them higher, and DFT didn't calculate them, so one may still be lower."]}, "run_times": {"this_property": ["r²SCAN+SOC single point with band energies (24 atoms, 3×3×3 k-mesh, with a search for the band edges over many further k-points): 19 s on 16 vCPUs (AMD EPYC)."]}}